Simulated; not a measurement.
{"formula": "BiCrF6", "space_group": "R-3", "property": "phonon spectrum", "method": {"name": "harmonic phonons by finite displacements in r²SCAN+U", "program": "Our DFT code for the forces and phonopy 4.13 for the interpolation, with our own scripts for the force constants and sums", "known_error": "In our tests of r²SCAN, 11 of 136 crystals with a measured structure had an imaginary mode, and in 7 crystals whose lowest mode was at 20i to 73i cm⁻¹, VASP's lay within 9 cm⁻¹ of it."}, "notes": ["The force constants are from frozen waves at 4 distinct wavevectors, on a superlattice that is at least 10 Å across.", "The LO–TO splitting is from Born charges and ε∞ found by perturbation theory in our DFT code with PBEsol+U, on the crystal as relaxed in PBEsol+U, with a U of 2.8 eV on Cr, so the longitudinal modes and the highest frequency are less sure than the rest.", "The optical frequencies at Γ are without the shift of the longitudinal modes.", "The zone's boundary is listed only where a wave doubles the cell.", "The dispersion's lines are in the reciprocal axes of the conventional cell, and run from Γ up to the wave that doubles the primitive cell. A point with * is interpolated, which is least sure for the lowest branches, and can make a real mode imaginary. At ζ = 0 the longitudinal modes have their shift for that direction.", "A negative frequency is an imaginary one.", "Wavevectors q are in the reciprocal axes of the conventional cell.", "The vibrations are calculated without spin–orbit coupling, which can shift them with such heavy atoms.", "The remaining notes are on the crystal's structure and ground state.", "In our tests on five chlorides and bromides, the gap in r²SCAN with a U was up to 1.5 eV too narrow. We have tested no fluoride, whose gap may be several eV too narrow.", "With spin–orbit coupling a gap in r²SCAN+U is usually too narrow, so it needn't be nearer the real one than the gap without.", "r²SCAN+U can choose the wrong magnetic order, or give one to a crystal that really has none."], "caution": "Some of these results are doubtful; see the notes after them.", "structure": {"cell": {"a": 5.264, "c": 14.64}, "sites": [["Bi", "3a", 0, 0, 0], ["Cr", "3b", 0, 0, 0.5], ["F", "18f", 0.0037, 0.2966, 0.5764]], "relaxed_in": "r²SCAN+U (U = 1 eV on Cr)", "starting_structure": "a calculated one from the Alexandria database"}, "values": {"has_imaginary_modes": true, "most_imaginary_frequency_cm-1": -25, "most_imaginary_at": "q = (1/2, 0, 1/2)", "highest_frequency_cm-1": 629, "optical_frequencies_at_gamma_cm-1": [118, 122, 122, 124, 124, 180, 180, 213, 229, 257, 274, 281, 281, 290, 290, 459, 459, 464, 464, 468, 577], "highest_longitudinal_frequency_at_gamma_cm-1": 620, "frequencies_at_zone_boundary_cm-1": {"q = (1/2, 0, 1/2)": [-25, 27, 57, 108, 111, 117, 136, 137, 188, 200, 209, 228, 252, 256, 278, 309, 341, 359, 401, 404, 506, 510, 552, 606], "q = (0, 1/2, 1)": [-20, 25, 35, 102, 105, 114, 123, 127, 175, 185, 194, 221, 234, 271, 291, 291, 302, 323, 464, 467, 468, 484, 532, 567], "q = (0, 0, 3/2)": [31, 41, 41, 111, 111, 121, 121, 140, 168, 202, 202, 247, 258, 258, 278, 336, 336, 336, 399, 399, 505, 505, 560, 629]}, "dispersion_cm-1": {"(ζ, 0, 0)": {"ζ = 0": [0, 0, 0, 118, 122, 122, 124, 141, 180, 193, 213, 229, 257, 274, 281, 281, 290, 325, 459, 464, 464, 468, 577, 601], "ζ = 3/8*": [30, 40, 54, 83, 105, 129, 133, 137, 186, 188, 216, 230, 241, 263, 277, 303, 320, 346, 412, 431, 488, 501, 565, 600], "ζ = 3/4*": [17, 46, 58, 102, 114, 118, 123, 134, 182, 191, 201, 240, 252, 264, 271, 299, 335, 346, 394, 449, 472, 508, 564, 604], "ζ = 9/8*": [40, 46, 53, 99, 113, 120, 124, 127, 184, 196, 197, 243, 261, 264, 268, 317, 321, 335, 410, 425, 491, 496, 569, 618], "ζ = 3/2": [-20, 25, 35, 102, 105, 114, 123, 127, 175, 185, 194, 221, 234, 271, 291, 291, 302, 323, 464, 467, 468, 484, 532, 567]}, "(ζ, ζ, 0)": {"ζ = 0": [0, 0, 0, 118, 122, 122, 124, 141, 180, 193, 213, 229, 257, 274, 281, 281, 290, 325, 459, 464, 464, 468, 577, 601], "ζ = 1/6*": [29, 36, 51, 87, 102, 123, 138, 141, 183, 189, 217, 234, 239, 267, 280, 292, 311, 344, 414, 450, 476, 500, 568, 604], "ζ = 1/4*": [19, 43, 56, 89, 105, 122, 132, 134, 186, 194, 211, 227, 241, 261, 277, 301, 324, 351, 400, 444, 479, 504, 565, 594], "ζ = 1/3*": [23, 41, 54, 97, 111, 117, 123, 127, 184, 197, 204, 223, 239, 261, 275, 303, 325, 342, 409, 449, 480, 500, 561, 576], "ζ = 1/2": [-20, 25, 35, 102, 105, 114, 123, 127, 175, 185, 194, 221, 234, 271, 291, 291, 302, 323, 464, 467, 468, 484, 532, 567]}, "(0, 0, ζ)": {"ζ = 0": [0, 0, 0, 122, 122, 124, 124, 130, 180, 180, 213, 254, 257, 281, 281, 290, 290, 311, 459, 459, 464, 464, 577, 620], "ζ = 3/8*": [26, 26, 31, 115, 115, 124, 126, 126, 184, 184, 209, 252, 261, 273, 273, 300, 300, 315, 441, 441, 480, 480, 574, 621], "ζ = 3/4*": [43, 43, 50, 107, 107, 117, 126, 126, 192, 192, 197, 250, 265, 265, 268, 315, 315, 324, 422, 422, 494, 494, 568, 625], "ζ = 9/8*": [42, 44, 44, 107, 107, 124, 124, 128, 180, 199, 199, 248, 260, 260, 275, 329, 329, 333, 406, 406, 502, 502, 563, 628], "ζ = 3/2": [31, 41, 41, 111, 111, 121, 121, 140, 168, 202, 202, 247, 258, 258, 278, 336, 336, 336, 399, 399, 505, 505, 560, 629]}}, "density_of_states": {"bin_width_cm-1": 40, "percent_of_modes": [6, 6, 11, 10, 9, 8, 11, 7, 6, 0, 5, 6, 6, 1, 6, 1], "percent_imaginary": 0.2}, "mean_frequency_cm-1": null, "zero_point_energy_meV_per_atom": null, "vibrational_entropy_J_per_K_mol_atoms": null, "isochoric_heat_capacity_J_per_K_mol_atoms": null}, "ground_state": {"method": "r²SCAN+U", "program": "our DFT code", "energy_above_hull_meV_per_atom": 43, "magnetic_order": "ferromagnetic", "kind_of_order_is_decided_in_this_method": false}, "notes_on_the_results": {"notes": ["There are imaginary modes at 2 of the 4 wavevectors that were calculated. The lowest calculated mode is 25i cm⁻¹ at q = (1/2, 0, 1/2). It has 64% of its kinetic energy on F and 36% on Bi. F moves furthest. So the crystal would probably distort at 0 K, unless zero-point motion prevents it. Heat can make such a structure stable, which harmonic phonons can't show.", "The sums over the modes don't count as values, since they need every mode to be real. With every imaginary mode, which is 0.2% of all, taken as a real one of the same size, the sums over the zone give a mean frequency of 260 cm⁻¹, a zero-point energy of 48.4 meV per atom, and at 298 K an entropy of 28.0 and a heat capacity of 21.2 J/(K·mol of atoms). The lowest gap in the spectrum runs from 59 to 81 cm⁻¹.", "The forces are those of its calculated ferromagnetic order at 0 K.", "The remaining notes are on the crystal's structure and ground state.", "The magnetic order is undecided, since the lowest states are too close to rank with confidence.", "The gap depends on the order: in r²SCAN+U and on the same k-points, another state, with opposed spins and no net moment, has a gap that is 0.11 eV wider."]}, "run_times": {"this_property": ["Our DFT code, r²SCAN+U single point, 11 runs (8 atoms, 128 k-points, spin-polarised): 12 to 35 s each on 4 vCPUs (AMD EPYC), summing to 5.4 min.", "Our DFT code, r²SCAN+U single point, 32 runs (16 atoms, 64 k-points, spin-polarised): 12 to 19 s each on 16 vCPUs (AMD EPYC), summing to 7.7 min.", "Our DFT code, PBEsol+U single point, 2 runs (8 atoms, spin-polarised): 5 s (98 k-points) and 14 s (7×7×7 k-mesh) on 4 vCPUs (AMD EPYC).", "Our DFT code, PBEsol+U relaxation (8 atoms, 98 k-points, spin-polarised, 6 steps): 15 s on 4 vCPUs (AMD EPYC).", "Our DFT code, PBEsol+U single point with band energies, 3 runs (8 atoms, 7×7×7 k-mesh, spin-polarised): from 10 s (bands at 75 k-points) to 19 s (bands at 91 k-points) on 4 vCPUs (AMD EPYC), summing to 41 s.", "Our DFT code, PBEsol+U DFPT permittivity and Born charges with their ground state (8 atoms, 98 k-points, further k-points of its own for the field's response, spin-polarised): 16 s on 16 vCPUs (AMD EPYC).", "phonopy, phonon spectrum and thermal properties from given force constants (8 atoms): 5 s on 4 vCPUs (Intel Xeon).", "phonopy, phonon density of states from given force constants (8 atoms): 4 s on 4 vCPUs (AMD EPYC).", "phonopy, phonon dispersion from given force constants (8 atoms): 2 s on 4 vCPUs (Intel Xeon).", "Together these used 2.6 vCPU-hours."]}}